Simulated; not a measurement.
{"formula": "NaLaMgWO6", "space_group": "C2/m", "property": "refractive index and optical absorption", "method": {"name": "r²SCAN by independent particles, moved to HSE06's gap, without excitons, local fields, phonons or spin–orbit coupling", "program": "dft", "known_error": "In our tests on 54 crystals with direct gaps over 1.2 eV, it missed the refractive index measured below the gap by 3% on average, while Abbe numbers were about a quarter too high, and absorption near the edge was often only half the measured."}, "notes": ["If p, d or f levels of W form a band edge, spin–orbit coupling mixes them, which can brighten a weak or forbidden transition, though not one that parity forbids, and can shrink the spread between polarisations. r²SCAN misplaces the f levels of La, so the transitions from or to them are unreliable.", "The onsets share the error of HSE06's gap. In our tests on 35 oxides of early transition metals to which it gave over 4 eV, HSE06's gap was always wider than the measured one, mostly an edge of absorption, by 1.0 eV on average.", "Coordinates of k are in the reciprocal axes of the conventional cell.", "The remaining notes are on the crystal's structure and ground state.", "In a wide-gap oxide of Ti, V, Nb, Ta, Mo or W, the gap in r²SCAN is typically 0 to 15% below the measured edge of absorption, by our tests."], "caution": "Some of these results are doubtful; see the notes after them.", "structure": {"cell": {"a": 7.768, "b": 7.857, "c": 7.874, "beta": 90.13}, "sites": [["Na", "4g", 0, 0.248, 0], ["La", "4h", 0, 0.2469, 0.5], ["Mg", "4i", 0.252, 0, 0.7547], ["W", "4i", 0.2486, 0, 0.2331], ["O", "4i", 0.0101, 0, 0.2062], ["O", "4i", 0.1969, 0, 0.4941], ["O", "4i", 0.3027, 0, 0.009], ["O", "4i", 0.4902, 0, 0.3083], ["O", "8j", 0.2517, 0.2406, 0.2671]], "relaxed_in": "r²SCAN", "starting_structure": "a measured one from the Crystallography Open Database"}, "values": {"refractive_index_at_long_wavelengths": 2.05, "electronic_permittivity": 4.19, "refractive_index_at_589_nm": 2.1, "refractive_index_at_589_nm_by_polarisation": {"nearly perpendicular to the ab plane": 2.06, "at 4° from a": 2.11, "along b": 2.12}, "birefringence_at_long_wavelengths": 0.058, "birefringence_at_589_nm": 0.066, "abbe_number": 29, "onset_of_direct_absorption_at_1_per_μm_eV": 4.87, "onset_above_band_gap_eV": 0.25, "onset_of_direct_absorption_at_10_per_μm_eV": 5.22, "direct_absorption_at_589_nm_per_μm": 0, "efficiency_of_an_ideal_solar_cell_0.5_μm_thick_by_direct_absorption_percent": 0.0}, "ground_state": {"method": "r²SCAN", "program": "dft", "energy_above_hull_meV_per_atom": 0, "magnetic_order": "none"}, "notes_on_the_results": {"notes": ["Every transition is moved up by 1.07 eV, which makes the least direct gap 4.70 eV, as in HSE06. The band gap in HSE06 is 4.63 eV, and without phonons nothing is absorbed between the two.", "The transition across r²SCAN's least direct gap, at a point near k = (0.06, 0, −0.28), is forbidden or nearly so: its Kane energy 2|p|²/m is under 0.01 eV. The first transition at that point whose mean Kane energy is 1 eV or more lies 0.72 eV higher.", "Some polarisation reaches 1 per μm at 4.80 eV, and at 5.08 eV all of them do, a spread of 0.28 eV. The first polarisation lies at 20° from a and the last at 10° from c, 80° apart.", "Up to 12 eV, the mean ε₂, smoothed, has peaks of 5.9 at 6.3 eV and 5.1 at 11.0 eV.", "Spin–orbit coupling, which is left out, narrows the least direct gap by 0.06 eV, and may move the onsets by as much."]}, "run_times": {"this_property": ["HSE06 single point with band energies (20 atoms, 30 k-points, bands at 7 k-points): 34 s on 16 vCPUs (AMD EPYC).", "r²SCAN single point with independent-particle optics, 2 runs (20 atoms, 64 k-points): 32 s (1 k-point for the optics, 67 empty bands) and 12 min (89 empty bands) on 4 vCPUs (AMD EPYC).", "Together these used 58 vCPU-minutes."]}}